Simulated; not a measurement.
{"formula": "PrVO4", "space_group": "I4_1/amd", "property": "orbital make-up of the electronic states", "method": {"name": "r²SCAN, with Löwdin's projections of the states", "program": "our DFT code", "known_error": "In our tests on 61 crystals, our DFT code and VASP agreed within 0.05 eV on a centre and 1 point on a share nine times in ten, but another choice of orbitals often changes a share by 10 to 60% of itself, and typically moves a centre by 0.1 eV, or by 0.3 for an early metal's d and 0.7 for a metal's p."}, "notes": ["Our DFT code projects the states on free atoms' orbitals, made orthogonal by Löwdin's method, and our own script averages over energy, so counts and shares are approximate.", "A shell's centre is the mean energy of the middle 80% of its filled states, over all its element's atoms, and its marks are the means around their 10% and 90% points. Its count includes its share of the bonds, so a formally empty shell has one too.", "What a shell has below the lowest energy that is counted, as in the 2s bands of N, O and F, is left out, so its count can be short.", "Energies are from the valence-band top, and states are counted down to −12 eV. A shell may have gaps between its marks, so its centre is a mean and needn't be a level. Weight in a distant band can pull a mark far out, and the centre too.", "The shares of the highest filled and the lowest empty state are means over any states that are degenerate with them. Those within 0.3 eV can differ, since a flatter band nearby can outweigh that state.", "The rest of the states lies in shells that aren't named, such as most elements' outer s, or in no orbital, as between the atoms. Most metals' empty p shells aren't projected on, so their neighbours' counts and shares take in part of that weight.", "The d shell of Pr is wide enough to take in part of the neighbours' states, so its weight in the filled states can be too high.", "The remaining notes are on the crystal's structure and ground state.", "Pr is calculated as trivalent, with its 4f electrons held in the core, so their moment and levels are left out. Its PAW file is pslibrary's, regenerated with an added f projector that was set by agreement with VASP.", "Pr's filled 4f level can really lie above the anions' bands, and narrow the gap greatly.", "The gap in r²SCAN is usually too narrow, unless a real 4f level lies inside it."], "caution": "The crystal's structure or ground state is in some doubt; see the notes after the results.", "values": {"filled_shells": {"Pr 5d": {"electrons_per_atom": 1.1, "centre_eV": -2.37, "lower_mark_eV": -3.5, "upper_mark_eV": -0.9}, "V 3d": {"electrons_per_atom": 2.9, "centre_eV": -2.82, "lower_mark_eV": -3.5, "upper_mark_eV": -1.9}, "O 2p": {"electrons_per_atom": 4.8, "centre_eV": -1.75, "lower_mark_eV": -3.3, "upper_mark_eV": -0.4}}, "shares_within_0.3_eV_of_the_valence_band_top_percent": {"O 2p": 98, "Pr 5d": 1, "the rest": 1}, "shares_within_0.3_eV_of_the_conduction_band_bottom_percent": {"V 3d": 66, "Pr 5d": 22, "O 2p": 11, "the rest": 1}, "shares_of_the_highest_filled_state_percent": {"O 2p": 99, "the rest": 1}, "shares_of_the_lowest_empty_state_percent": {"V 3d": 67, "Pr 5d": 26, "O 2p": 7, "the rest": 1}}, "structure": {"origin_choice": 2, "cell": {"a": 7.415, "c": 6.479}, "sites": [["Pr", "4a", 0, 0.75, 0.125], ["V", "4b", 0, 0.25, 0.375], ["O", "16h", 0, 0.0717, 0.2075]], "relaxed_in": "r²SCAN", "starting_structure": "a calculated one from the Materials Project"}, "ground_state": {"method": "r²SCAN", "program": "our DFT code", "energy_above_hull_meV_per_atom": 0, "magnetic_order_without_4f_moments": "none"}, "notes_on_the_results": {"notes": ["The remaining notes are on the crystal's structure and ground state.", "Learned potentials relaxed some other structures of this formula and put them higher, and DFT didn't calculate them, so one may still be lower."]}, "run_times": {"this_property": ["Our DFT code, r²SCAN single point with density of states (12 atoms, 5×5×5 k-mesh, 12×12×12 k-mesh for the density of states): 9 s on 16 vCPUs (AMD EPYC)."]}}